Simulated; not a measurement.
{"formula": "TbMnO3", "space_group": "Pnma", "property": "relaxed structure and ground state", "method": {"name": "MS2", "program": "VASP 6.6.1", "in_general": "The crystal is relaxed with density functional theory in VASP, a plane-wave PAW code, using MS2, a meta-GGA functional, with spin. DFT starts from a learned potential's guess (PET-MAD or PET-OMat) where that lies near the starting structure, and from the starting structure too where the guess goes far. A few collinear magnetic orders are tried wherever a moment survives, and the relaxation keeps the starting symmetry unless such an order lowers it. All this is at 0 K, for perfectly ordered crystals, without zero-point energy, spin–orbit coupling, a Hubbard U or long-range dispersion forces. VASP gives the energies, forces and stresses, and our own optimiser moves the atoms and the cell, with the stress corrected for the finite cutoff. In our tests, runs on one structure settled in states up to 0.17 eV per atom apart, and volumes were up to 8% too small.", "caveats": ["Holding 4f in the core can leave false steps in formation energy against La and Lu, which keep it in the valence. We haven't measured them in MS2. A frozen 4f shell overstates the lanthanides' contraction. In our r²SCAN tests against measured cells, insulators' volumes were typically 2% too large with Pr or Nd and 1 to 2% too small with Dy to Tm, against 0.5% too large with Y, La or Lu.", "Tb's filled 4f level can really lie above the anions' bands, and narrow the gap greatly. Tb₂O₃'s measured optical gap is 3.8 eV (quoted by Gillen et al., arXiv:1208.0503), while in our test HSE06 gave 5.1 with that shell frozen.", "Our PAW files hold the 4f electrons of Tb in the core, as those of a trivalent ion, so its 4f moments and levels are left out unless a method treats that shell by name."]}, "notes": ["Tb is calculated as trivalent, with its 4f electrons held in the core, so their moment and levels are left out."], "values": {"volume_Å3_per_atom": 11.24, "density_g_per_cm3": 7.74, "formation_energy_eV_per_atom": -2.84, "band_gap_eV": 1.2, "least_direct_gap_eV": 1.6, "magnetic_order_without_4f_moments": "antiferromagnetic", "net_spin_moment_without_4f_moments_μB_per_formula_unit": 0.0, "largest_atomic_spin_moment_without_4f_moments_μB": 3.04}, "structure": {"cell": {"a": 5.857, "b": 7.33, "c": 5.235}, "sites": [["Tb", "4c", 0.0856, 0.25, 0.4803], ["Mn", "4a", 0, 0, 0], ["O", "4c", 0.4655, 0.25, 0.6114], ["O", "8d", 0.1699, 0.554, 0.7015]], "relaxed_in": "MS2", "starting_structure": "a measured one from the Crystallography Open Database", "before_relaxation": {"space_group": "Pnma", "cell": {"a": 5.856, "b": 7.401, "c": 5.302}, "sites": [["Tb", "4c", 0.081, 0.25, 0.4836], ["Mn", "4a", 0, 0, 0], ["O", "4c", 0.4694, 0.25, 0.6083], ["O", "8d", 0.1733, 0.5523, 0.7085]]}}, "measured": ["Measured at an unlisted temperature: a = 5.856 Å, b = 7.401 Å and c = 5.302 Å (Blasco et al., Physical Review B 62, 5609, 2000; COD 1525688). The relaxed volume is 2.2% smaller. In the measured cell, the relaxed fractional coordinates put every atom within 0.05 Å of its measured place."], "notes_on_the_results": {"notes": ["Relaxed TbMnO₃: space group Pnma, 20 atoms in the primitive cell, 11.24 Å³ per atom, 7.74 g/cm³", "Neighbours: Tb has 8 O at 2.25 to 2.56 Å [1 more O at 3.18 Å]. Mn has 6 O (2 at 1.89, 2 at 1.93 and 2 at 2.24 Å) [MnO₆ octahedron, uneven bonds, angles 86 to 94°]. O1 has 2 Mn at 1.93 Å (143° apart) and 2 Tb at 2.25 and 2.33 Å. O2 has 2 Mn at 1.89 and 2.24 Å and 3 Tb (1 at 2.28, 1 at 2.50 and 1 at 2.56 Å). The shortest Tb–Mn distance is 3.04 Å, Mn–Mn 3.67 Å and Tb–Tb 3.79 Å.", "Formation energy: −2.840 eV per atom, from hcp Tb (space group P6_3/mmc), antiferromagnetic distorted δ-Mn (space group I4/mmm, not its usual form) and O₂ molecules.", "Holding 4f in the core can leave false steps in formation energy against La and Lu, which keep it in the valence. We haven't measured them in MS2. A frozen 4f shell overstates the lanthanides' contraction. In our r²SCAN tests against measured cells, insulators' volumes were typically 2% too large with Pr or Nd and 1 to 2% too small with Dy to Tm, against 0.5% too large with Y, La or Lu. Tb's filled 4f level can really lie above the anions' bands, and narrow the gap greatly. Tb₂O₃'s measured optical gap is 3.8 eV (quoted by Gillen et al., arXiv:1208.0503), while in our test HSE06 gave 5.1 with that shell frozen.", "Magnetism: antiferromagnetic, with no net moment. Spins are opposed in all of the Mn–Mn pairs at 3.67 Å and in all at 3.93 Å. The spins form alternating (110) layers, 2.3 Å apart. The pairs that O bridges at over 140° are Mn–O–Mn at 3.67 Å (143°) and 3.93 Å (144°), all opposed. The moments within atomic spheres, whose radii are about 0.4 of each atom's shortest bond and so grow with it, are Mn ±3.04 μB. Tb's 4f moment is left out, since its 4f electrons are held in the core.", "No state is clearly lower than this one, of those found from 17 collinear starts. On the structure relaxed from parallel spins, rougher runs with fewer k-points give the states these energies in meV per Mn, by the share of Mn–Mn pairs that are opposed: all at 3.69 Å, half at 3.92 Å and none at 5.27 Å, −29; all at 3.69 Å, half at 3.92 Å and all at 5.27 Å, −26; this order (all at 3.69 Å, all at 3.92 Å and none at 5.27 Å), −23; half at 3.69 Å, half at 3.92 Å and all at 5.27 Å, −18.6; parallel, 0. With each relaxed and with the full k-points, this state lies 30 meV per Mn below parallel spins. The list leaves out further states, from −17.8 up.", "Band gap (MS2): 1.20 eV, indirect, from the zone-boundary point k = (0, 0.5, 0.5) to Γ. The least direct gap is 1.60 eV, at a point near k = (0.21, 0, 0.25). Here k is in the reciprocal axes of the conventional cell."]}, "run_times": {"this_calculation": ["VASP, MS2 single point, 10 runs (20 atoms, spin-polarised, light settings): from 7.4 min (36 k-points) to 15 min (54 k-points) on 4 vCPUs, summing to 1.7 h.", "VASP, MS2 single point, 18 runs (spin-polarised): from 4.2 min (20 atoms, 36 k-points, light settings) to 26 min (40 atoms, 48 k-points) on 16 vCPUs, summing to 3.9 h.", "The learned potential PET-OMat, finite-difference Hessian to precondition DFT's relaxation, 4 runs: from 7 s (20 atoms) to 11 s (40 atoms) on 4 vCPUs (Intel Xeon), summing to 37 s.", "VASP, MS2 relaxation, 4 runs (spin-polarised): from 22 min (20 atoms, 48 k-points, 3 steps) to 35 min (40 atoms, 12 k-points, 4 steps) on 16 vCPUs, summing to 1.9 h.", "VASP, MS2 single point with band energies (20 atoms, 96 k-points, bands at 141 k-points, spin-polarised): 50 min on 16 vCPUs (AMD EPYC).", "Together these used 113 vCPU-hours."]}}